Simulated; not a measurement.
{"formula": "CuFeCrS4", "space_group": "P4_122", "property": "Bader charges", "method": {"name": "r²SCAN, with Bader's analysis of the density", "program": "our DFT code", "known_error": "In our tests on over 100 crystals, our DFT code's and VASP's mean charges of an element differed by 0.01 e in the median, and by about 0.3 e at most, in perchlorates, where our DFT code's match a calculation with all the electrons."}, "notes": ["Sites are numbered by element in the order of the structure's list, and are given only where an element's atoms differ by 0.05 e or more.", "A Bader charge is not an oxidation state: in a salt it's usually smaller, and in an alloy it also counts how the atoms share the space.", "Our own script averages the atoms' charges, and gives any maximum of the density on a bond between two like atoms of a non-metal or metalloid to those atoms.", "Electrons between the atoms, as in an electride, count as an atom's unless the density has a maximum there.", "The remaining notes are on the crystal's structure and ground state.", "r²SCAN can give a metal moments that are too large, or that the real one lacks, and can choose the wrong order."], "caution": "The crystal's structure or ground state is in some doubt; see the notes after the results.", "values": {"mean_charges_e": {"Cu": 0.61, "Fe": 1.09, "Cr": 1.39, "S": -0.77}, "charges_of_unlike_sites_e": {"S1": -0.73, "S2": -0.82}, "mean_basin_volumes_Å3": {"Cu": 13.2, "Fe": 9.2, "Cr": 9.4, "S": 20.7}}, "structure": {"cell": {"a": 6.877, "c": 9.713}, "sites": [["Cu", "4c", 0.2441, 0.2441, 0.375], ["Fe", "4a", 0, 0.2523, 0], ["Cr", "4b", 0.5, 0.2504, 0], ["S", "8d", 0.0177, 0.2427, 0.7621], ["S", "8d", 0.2436, 0.4839, 0.9958]], "relaxed_in": "r²SCAN", "starting_structure": "a calculated one from the Open Quantum Materials Database"}, "ground_state": {"method": "r²SCAN", "program": "our DFT code", "energy_above_hull_meV_per_atom": 42, "magnetic_order": "antiferromagnetic"}, "notes_on_the_results": {"notes": ["The remaining notes are on the crystal's structure and ground state.", "In its magnetic order, a distortion shifts atoms by up to 0.03 Å, which is averaged out in the structure that is given.", "The ground state's bands, in r²SCAN, touch or overlap only slightly, and that functional can close a real gap."]}, "run_times": {"this_property": ["Our DFT code, r²SCAN single point with Bader charges (28 atoms, 192 k-points, spin-polarised): 5.5 min on 16 vCPUs (AMD EPYC)."]}}